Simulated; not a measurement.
{"material": "amorphous Al₆₀Ba₄₀ oxide", "nominal_atomic_percent": {"Al": 26.09, "Ba": 17.39, "O": 56.52}, "how_its_cells_were_made": "The learned potential PET-MAD-S 1.6 cooled 6 melts of about 100 atoms (starting temperature 3400 to 4100 K) at 75 to 91 K/ps, with its pressure corrected to DFT's, to 45% of their starting temperature, and then to 300 K in a few ps. VASP, in r²SCAN+rVV10 without spin, then relaxed each glass's atoms and volume at 0 K. Springs kept the hot anions from pairing. So fast a quench leaves more disorder than a real glass has, and the composition may really crystallise or unmix.", "cell": "Number 5 of 6. One cell's values scatter about the glass's.", "atoms_in_the_cell": {"Al": 26, "Ba": 18, "O": 57}, "structure": {"method": "A learned potential's quench, last relaxed in r²SCAN+rVV10 by our DFT code.", "cubic_cell_side_angstrom": 11.706, "positions_angstrom": {"Al": [[2.59, 9.45, 4.02], [4.95, 5.54, 9.38], [11.45, 9.08, 0.69], [4.17, 9.08, 8.04], [0.02, 4.41, 9.96], [3.24, 4.29, 2.24], [9.74, 9.42, 6.21], [10.66, 2.79, 4.04], [4.14, 6.32, 6.74], [10.58, 4.09, 7.03], [7.94, 1.55, 2.84], [7.38, 6.37, 11.05], [7.46, 1.42, 11.61], [2.97, 3.5, 10.78], [3.09, 6.93, 3.98], [10.39, 7.17, 11.12], [6.27, 3.8, 1.28], [2.56, 9.81, 1.1], [5.11, 0.51, 6.97], [1.9, 4.64, 8.12], [8.5, 8.03, 4.47], [9.76, 2.16, 9.57], [8.92, 4.94, 4.91], [4.95, 8.29, 10.85], [2.77, 1.75, 8.45], [2.52, 10.67, 6.9]], "Ba": [[7.9, 10.35, 8.96], [5.52, 3.75, 4.89], [0.72, 1.28, 0.62], [6.59, 3.07, 8.66], [1.94, 1.93, 5.2], [8.88, 1.33, 6.42], [9.56, 3.87, 0.95], [0.13, 10.62, 9.25], [11.48, 6.7, 3.15], [11.26, 11.14, 3.65], [5.97, 7.05, 2.39], [0.45, 7.47, 6.87], [4.43, 0.03, 10.64], [4.56, 0.97, 2.69], [7.83, 6.55, 7.52], [6.08, 10.12, 4.91], [8.24, 10.2, 1.25], [2.13, 6.66, 11.68]], "O": [[8.86, 6.99, 10.36], [6.91, 0.17, 3.12], [1.24, 8.66, 1.49], [10.27, 7.76, 1.11], [2.49, 3.74, 0.72], [11.11, 2.87, 10.51], [0.09, 4.77, 8.17], [11.21, 5.6, 11.11], [5.14, 5.17, 7.61], [4.89, 7.86, 7.06], [4.45, 4.05, 10.1], [2.53, 6.07, 7.42], [3.91, 8.87, 0.44], [8.05, 8.81, 6.05], [10.3, 8.96, 7.78], [10.02, 4.39, 3.58], [6.78, 0.19, 7.29], [11.56, 8.45, 10.72], [10.84, 10.65, 1.05], [4.05, 8.44, 3.75], [2.37, 9.25, 7.94], [4.15, 6.91, 10.09], [2.13, 11.02, 11.64], [2.74, 10.61, 2.68], [2.52, 5.89, 2.65], [7.34, 5.13, 0.64], [2.51, 1.92, 10.18], [0.22, 2.02, 3.13], [3.32, 3.04, 3.43], [7.59, 8.83, 3.25], [4.3, 10.61, 7.03], [7.07, 3.11, 2.72], [7.87, 3.92, 5.87], [10.23, 8.4, 4.74], [4.91, 4.7, 1.89], [11.12, 2.98, 5.76], [6.68, 5.64, 9.65], [1.68, 7.92, 4.46], [9.33, 1.64, 3.9], [2.37, 3.14, 7.48], [1.8, 4.58, 9.92], [4.06, 5.95, 5.03], [9.56, 3.26, 8.19], [9.82, 0.5, 9.11], [4.49, 1.41, 8.34], [10.14, 11.02, 5.8], [7.01, 11.55, 11.04], [10.05, 5.55, 6.21], [2.0, 10.57, 5.25], [5.97, 2.29, 0.37], [1.92, 0.39, 7.71], [6.47, 7.8, 11.6], [8.03, 6.35, 4.38], [8.3, 2.5, 10.5], [8.63, 1.34, 1.22], [4.71, 1.15, 5.39], [5.08, 9.44, 9.51]]}}, "density": {"method": "The volume that VASP's r²SCAN+rVV10 gave after the learned potential's quench.", "known_error": "It was 4% from the measured density (root mean square) in 45 oxide glasses and dense films.", "g_per_cm3": 4.23}, "thermal_conductivity": {"method": "Calculated by the harmonic theory of Allen and Feldman, in r²SCAN+rVV10 without spin, by our plane-wave PAW DFT code. That relaxed the cell's atoms again at its volume, to 0.003 eV/Å, and found its force constants by perturbation theory, at 500 eV and Γ. They were interpolated to 4×4×4 wavevectors, with the long-ranged forces of the Born charges. A mode's diffusivity sums its couplings to the others by the heat flux, and we gave that sum's delta function a Gaussian's standard deviation of 1.1 meV, which is four spacings of the lower half of the modes. The modes have Bose–Einstein statistics, and the structure is frozen at every temperature. Anharmonicity, the long free paths of sound waves, any electrons' heat and a film's interfaces are left out.", "known_error": "It usually reads low, and it failed its check on films. For about 55 bulk oxide glasses at room temperature, it gave a median 0.8 of the measured value, and 0.65 to 1.1 for eight in ten. About a quarter of those were measured as diffusivities, which we multiplied by our own heat capacities. For 19 oxide and nitride films the median was 0.8 too, but that range was 0.5 to 1.6, and it predicted the changes between one laboratory's films no better than assuming none. In–Zn and In–Ga–Zn oxides read 0.45 to 0.75, and no oxide of Hf or Zr could be checked. Other temperatures are nearly unchecked, and the cold values can be much lower still, as Si₃N₄'s was at 100 K.", "at_300_k_w_per_m_k": 0.619, "along_x_y_and_z_at_300_k_w_per_m_k": [0.586, 0.609, 0.662], "by_temperature_w_per_m_k": {"100 K": 0.337, "150 K": 0.448, "200 K": 0.525, "250 K": 0.579, "300 K": 0.619, "400 K": 0.67, "500 K": 0.699, "600 K": 0.717}}, "dielectric_response": {"method": "Perturbation theory in r²SCAN+rVV10 by our DFT code, on a shifted 2×2×2 mesh, with the ions' part from the harmonic modes at Γ. One soft mode can dominate that part in a cell.", "known_error": "These weren't themselves checked against measurements. In 356 oxide cells both constants were a median 2% above those of a method in VASP, whose static constant erred by about 25% against measured oxides. That one was 1.6 to 1.8 times too high for five of nine films with much La or Zr, and only 0.4 to 0.6 of the four highest measured constants, those of Nb₂O₅, SrTa₂O₆, LaLuO₃ and a bismuth borate.", "electronic_dielectric_constant": 2.98, "static_dielectric_constant": 13.0, "mean_born_charges_e": {"Al": 2.46, "Ba": 2.61, "O": -1.95}}, "run_times": ["r²SCAN+rVV10 relaxation, perturbation theory with a field and Allen–Feldman sums in our DFT code (101 atoms): 563 s on 16 vCPUs (AMD EPYC)."]}